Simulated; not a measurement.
{"formula": "Sr2InAlS5", "space_group": "Cmc2_1", "property": "Seebeck coefficient against doping and temperature", "of": {"carriers": "holes"}, "method": {"name": "Boltzmann equation at a constant relaxation time, on r²SCAN's bands with spin–orbit coupling", "program": "The DFT code and BoltzTraP2 26.3.1", "known_error": "In our only tests with gaps over 1 eV in r²SCAN, on three oxides and TiCoSb, whose gaps reach 2.2 eV, it fell short of all 14 measured coefficients, typically by a third. Our checks add no k-points between the lines that a note describes, so a value can occasionally be off by several times what they show, above all where many bands cross near an edge, as in a supercell."}, "notes": ["Each mass is that of one parabolic band with as many holes and the same conductivity or Seebeck coefficient.", "The values without an axis are for grains of all orientations side by side.", "While one sign of carrier conducts, the coefficient depends on how the relaxation time changes with energy, and not on its length. The second set of values has scattering in proportion to the density of states, which in doped crystals missed measurements by more, nearly always falling short, and sometimes had the wrong sign.", "Doping only moves the Fermi level in the static crystal's bands, which is crude at 10²¹ per cm³. Phonon drag and polarons are left out, and whether the crystal can be so doped or so heated isn't calculated.", "The remaining notes are on the crystal's structure and ground state.", "The gap in r²SCAN is typically 20 to 30% too narrow, by our tests."], "caution": "Some of these results are doubtful; see the notes after them.", "values": {"net_doping_per_cm3": [1e+18, 1e+19, 1e+20, 1e+21], "seebeck_coefficient_microvolt_per_K": {"300 K": [617, 421, 238, 111], "600 K": [752, 554, 359, 183], "900 K": [811, 613, 416, 226]}, "seebeck_coefficient_with_scattering_by_density_of_states_microvolt_per_K": {"300 K": [523, 326, 139, 29], "600 K": [651, 453, 260, 103], "900 K": [729, 530, 334, 158]}, "seebeck_coefficient_by_axis_microvolt_per_K": {"a": {"300 K": [600, 403, 219, 101], "600 K": [745, 547, 353, 185], "900 K": [816, 618, 421, 234]}, "b": {"300 K": [605, 408, 221, 91], "600 K": [741, 543, 349, 181], "900 K": [818, 620, 423, 238]}, "c": {"300 K": [671, 474, 289, 131], "600 K": [768, 570, 372, 179], "900 K": [802, 603, 405, 207]}}, "conductivity_over_relaxation_time_1e18_per_ohm_m_s": {"300 K": [0.012, 0.12, 1.1, 7.3], "600 K": [0.0075, 0.075, 0.73, 6.3], "900 K": [0.006, 0.06, 0.6, 5.5]}, "conductivity_over_relaxation_time_by_axis_1e18_per_ohm_m_s": {"a": {"300 K": [0.023, 0.23, 2.0, 11], "600 K": [0.013, 0.13, 1.2, 10], "900 K": [0.01, 0.1, 1.0, 9.3]}, "b": {"300 K": [0.0046, 0.045, 0.41, 2.2], "600 K": [0.0025, 0.025, 0.24, 2.0], "900 K": [0.002, 0.02, 0.2, 1.8]}, "c": {"300 K": [0.0085, 0.085, 0.84, 8.2], "600 K": [0.0072, 0.072, 0.72, 6.7], "900 K": [0.0059, 0.059, 0.58, 5.4]}}, "fermi_level_below_the_valence_band_top_eV": {"300 K": [-0.12, -0.06, 0.0, 0.09], "600 K": [-0.32, -0.2, -0.08, 0.06], "900 K": [-0.54, -0.36, -0.18, 0.01]}, "conductivity_mass_in_electron_masses": {"300 K": [2.3, 2.4, 2.6, 3.9], "600 K": [3.8, 3.8, 3.8, 4.5], "900 K": [4.7, 4.7, 4.7, 5.1]}, "seebeck_mass_in_electron_masses": {"300 K": [2.6, 2.6, 2.8, 4.1], "600 K": [3.7, 3.7, 3.8, 4.1], "900 K": [3.9, 3.9, 3.9, 4.0]}, "highest_power_factor_over_relaxation_time_1e10_W_per_m_K2_s": {"300 K": 9.0, "600 K": 21, "900 K": 28}, "doping_at_that_power_factor_per_cm3": {"300 K": 1e+21, "600 K": 1e+21, "900 K": 1e+21}, "seebeck_coefficient_at_that_power_factor_microvolt_per_K": {"300 K": 113, "600 K": 183, "900 K": 226}, "gap_of_these_bands_eV": 2.47}, "structure": {"cell": {"a": 3.877, "b": 17.774, "c": 12.196}, "sites": [["Sr", "4a", 0, 0.1128, 0], ["Sr", "4a", 0, 0.1242, 0.3657], ["In", "4a", 0, 0.2164, 0.6502], ["Al", "4a", 0, 0.4386, 0.2406], ["S", "4a", 0, 0.0476, 0.6396], ["S", "4a", 0, 0.2865, 0.0078], ["S", "4a", 0, 0.3161, 0.2968], ["S", "4a", 0, 0.3557, 0.6791], ["S", "4a", 0, 0.4984, 0.3992]], "relaxed_in": "r²SCAN", "starting_structure": "a calculated one from the Alexandria database"}, "ground_state": {"method": "r²SCAN", "program": "dft", "energy_above_hull_meV_per_atom": 23, "magnetic_order": "none"}, "notes_on_the_results": {"notes": ["The bands have a gap of 2.47 eV, against a gap of 2.48 eV without spin–orbit coupling.", "The sums count the calculated bands' states within 1.2 eV of the band edges, with BoltzTraP2's limit on the Fermi function's argument (fd._FD_XMAX) set to 60. For the second set, our script finds the mean squared velocity at each energy in bins of 0.005 meV, on up to eight randomly shifted k-meshes.", "BoltzTraP2 interpolated the bands from 371 k-points that symmetry leaves distinct, and misses further points near the edges by about 1 meV. The crystal's lattice planes lie up to 12.2 Å apart, so each k-point near a band edge was put on a line of 12 across the zone, at right angles to those planes. As a check, the sums were repeated with lines of half as many, and with a Fourier series that is smoother from one line to the next, each time with other random shifts. That changes the given tables of Seebeck coefficients and conductivities by 3% or less, with a coefficient's size taken as at least 86 μV/K and at most 500.", "The highest power factor is sought among the dopings of 10¹⁷ to 10²¹ per cm³ that give the coefficient the carriers' own sign, and leave the Fermi level within 0.5 eV of the gap. At 600 and 900 K it is still rising at one of those limits."]}, "run_times": {"this_property": ["r²SCAN+SOC single point with band energies, 3 runs (18 atoms, 24 k-points): from 17 s (bands at 28 k-points) to 58 s (bands at 114 k-points) on 16 vCPUs (AMD EPYC), summing to 1.7 min.", "r²SCAN+SOC single point with band energies (18 atoms, 24 k-points, bands at 230 k-points): 17 min on 16 vCPUs (Intel Xeon).", "BoltzTraP2, band interpolation and Boltzmann transport, 3 runs (18 atoms, 34 bands): from 29 s (371 irreducible k-points) to 40 s (248 irreducible k-points) on 4 vCPUs (AMD EPYC), summing to 1.8 min.", "Together these used 5.1 vCPU-hours."]}}